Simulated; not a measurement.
{"material": "amorphous SiO₂/largely crystalline HfO₂ with an oxide layer of 50% Ca and 50% Na", "family": "dipole layers between amorphous silica and largely crystalline hafnia", "design": {"dopant": "Na", "codopant": "Ca", "share": 50}, "added_cations_1e14_per_cm2": {"Ca": 3.63, "Na": 3.63}, "method": "Learned potentials made this structure. NEP89 quenched the two films, and PET-MAD relaxed them, and then, with every mass set to 25 u, melted the middle of the stack at 5000 K, held it at 3200 K for 4.5 ps, cooled it to 1400 K in 9 ps and then to 100 K, and relaxed it. r²SCAN at 500 eV (PAW, Γ point, dipole correction) then relaxed it for up to 12 steps, towards 0.12 eV/Å. Atoms tagged 0 stayed where the potentials put them, and those tagged 2 moved as one body. The undoped stacks' and crystalline oxides' values were calculated beforehand in the DFT code, with the same PAW files. A threshold shift is the vacuum step of a blank, which is the same stack with a layer of HfO₂, less this stack's.", "check_against_measurements": "This method missed its check: for six elements, differences between mean shifts were 0.32 V off, where 0.25 was allowed and predicting no change gives 0.44. That supports a large change's direction, and not its size. The other quantities are unchecked. No measured shift was compared for Ca. No measured shift was compared for Na.", "limits": "There is no silicon channel, gate metal or fixed charge, and the layer was put at the interface by hand. The potentials have no explicit long-range electrostatics. PET-MAD's energies favour large dipoles more than r²SCAN's do, so it probably exaggerates differences between layers. The slab's free faces can set its gap. The melt's height is fixed by an assumed volume for each oxide, which the added thickness mostly repeats.", "note": "This is one small glass. Its step scatters from glass to glass by 0.6 to 1.2 V, depending on the layer, so only the mean of many is a prediction. A state's shares are as the DFT code divides it among the atoms, and another division would give other shares.", "zero_of_the_shifts": "The blank only adds HfO₂ to HfO₂, which should shift nothing, yet its vacuum step lies 0.26 ± 0.05 V from that of the stack with no layer, for an unknown cause. So the zero of these shifts is unsure by about that much, and those from the blank were mostly more negative than the measured ones.", "threshold_shift_of_all_cells_V": {"mean": -1.185, "standard_error": 0.087, "cells": 128, "mean_from_the_stack_with_no_layer": -0.92}, "r2SCAN": {"vacuum_step_hafnia_less_silica_eV": -1.931, "slab_gap_eV": 3.347, "highest_filled_state_shares": {"O": 0.95, "Si": 0.03, "Hf": 0.01, "Na": 0.01, "Ca": 0.01}, "lowest_empty_state_shares": {"O": 0.43, "Si": 0.0, "Hf": 0.52, "Na": 0.03, "Ca": 0.01}, "threshold_shift_V": 0.566, "largest_force_left_eV_per_angstrom": 0.08, "dopants": {"Ca": {"effective_coordination_number": 5.18, "oxygen_bond_angstrom": 2.355, "share_of_its_oxygens_on_Si": 0.58, "share_of_its_oxygens_on_Hf": 0.58}, "Na": {"effective_coordination_number": 4.69, "oxygen_bond_angstrom": 2.419, "share_of_its_oxygens_on_Si": 0.89, "share_of_its_oxygens_on_Hf": 0.28}}, "Si_O_Si_bridges": 43, "oxygens_on_one_Si": 11, "O_O_bonds": 0}, "structure_from_the_learned_potentials": {"cell_angstrom": [10.5, 10.5, 28.0], "elements": "O O O O O Si Si O Si Si Si Si O O O O O O Si O O O Si O Si Si O Si Si O O O O O O Si O O O O Si O O O O Si Si Si O O O Si Si Si O O O O O O O Si O O O Si O O Si Si O O Hf O O O Hf Hf O O O O Hf O O Hf O O Hf O Hf O O O Hf O O O O O Hf Hf O O O O O O O Hf O O O O O O O Hf Hf Hf Hf O O O O O Hf O O Hf Hf O O Hf Hf O O Hf Hf O Hf Hf O O O O Na O O Ca Ca Ca Ca O Na Na O Na", "tags": "00011101110100101100001110110011101000110001010010101100001001111000111112211211212111211122221112222112222221121112112221112222221211211211122111111111111111", "positions_angstrom": [[0.65, 7.372, 8.52], [7.923, 1.244, 8.749], [8.606, 9.774, 5.736], [9.365, 3.91, 11.81], [1.886, 9.784, 13.068], [7.673, 7.152, 9.888], [7.054, 9.508, 6.178], [7.306, 3.411, 10.131], [8.349, 2.77, 9.062], [4.27, 1.649, 10.522], [3.577, 5.791, 7.111], [1.062, 3.856, 14.211], [9.646, 9.429, 8.044], [1.666, 3.479, 5.184], [9.117, 7.896, 10.06], [0.365, 2.667, 7.282], [6.91, 4.156, 12.633], [5.222, 6.599, 11.842], [6.63, 6.561, 6.914], [2.725, 1.775, 6.805], [2.504, 6.864, 6.512], [7.392, 6.573, 8.358], [3.049, 8.695, 13.082], [0.683, 1.497, 11.224], [5.436, 1.883, 13.504], [6.426, 0.661, 8.486], [5.463, 0.797, 9.796], [7.812, 4.337, 11.355], [10.016, 9.482, 6.476], [9.395, 3.806, 5.411], [9.79, 2.747, 9.701], [7.864, 5.885, 10.863], [6.606, 8.225, 10.54], [0.58, 0.2, 6.292], [6.829, 1.116, 13.488], [1.262, 1.297, 7.295], [8.175, 3.65, 7.724], [7.003, 2.709, 5.485], [3.026, 0.591, 10.753], [3.674, 2.949, 9.679], [0.353, 3.848, 6.135], [1.536, 0.612, 8.724], [5.041, 6.431, 7.203], [4.509, 9.074, 12.309], [3.737, 4.37, 6.365], [3.778, 6.034, 12.322], [5.783, 1.675, 5.794], [3.136, 2.977, 5.8], [5.453, 3.055, 14.696], [4.432, 2.27, 5.067], [3.322, 8.382, 14.668], [7.929, 3.869, 6.138], [2.812, 4.36, 9.818], [1.457, 0.394, 10.316], [6.676, 9.743, 7.751], [6.801, 7.912, 6.009], [5.627, 1.62, 7.429], [6.175, 0.134, 5.352], [4.046, 5.497, 13.785], [0.434, 5.36, 6.752], [0.163, 8.031, 6.059], [10.326, 8.576, 9.245], [0.715, 9.42, 10.331], [4.727, 2.142, 12.014], [2.641, 7.247, 12.336], [0.928, 6.899, 6.965], [2.892, 5.455, 8.542], [7.207, 5.324, 6.027], [5.818, 8.106, 11.994], [0.211, 3.129, 11.067], [1.256, 4.07, 10.158], [3.359, 5.027, 11.166], [9.946, 2.757, 16.969], [1.557, 0.034, 20.92], [10.302, 8.14, 22.93], [10.361, 3.045, 15.003], [6.822, 7.856, 17.621], [3.304, 1.451, 21.404], [0.918, 5.461, 14.509], [10.25, 1.4, 19.376], [6.806, 0.081, 22.875], [5.153, 1.327, 17.154], [10.302, 6.7, 21.407], [6.863, 6.493, 19.199], [3.299, 4.785, 17.48], [9.033, 10.415, 18.664], [5.053, 7.814, 21.116], [2.752, 9.616, 18.408], [1.593, 0.961, 18.422], [5.386, 8.795, 18.579], [5.054, 9.287, 22.505], [8.565, 5.286, 20.921], [3.304, 0.082, 22.876], [8.551, 7.812, 21.119], [3.784, 2.217, 15.773], [10.29, 0.71, 17.103], [5.853, 4.067, 18.113], [6.8, 8.14, 22.933], [5.053, 2.566, 21.113], [6.805, 5.33, 22.876], [5.054, 4.037, 22.504], [1.543, 5.02, 18.419], [10.424, 9.105, 18.888], [10.307, 5.331, 22.88], [3.304, 5.332, 22.878], [3.305, 8.142, 22.931], [8.565, 0.034, 20.921], [1.556, 5.284, 20.921], [10.306, 0.08, 22.878], [8.747, 5.453, 18.741], [1.27, 3.026, 18.103], [8.554, 2.563, 21.118], [3.087, 6.596, 19.309], [3.352, 1.458, 19.322], [2.446, 3.356, 14.881], [1.553, 7.812, 21.12], [1.478, 6.942, 17.211], [1.608, 8.082, 18.826], [3.302, 6.702, 21.406], [6.801, 6.701, 21.407], [1.554, 9.287, 22.506], [1.078, 3.487, 12.632], [2.386, 0.99, 16.542], [8.457, 5.44, 14.757], [5.059, 0.038, 20.92], [10.306, 2.89, 22.928], [8.554, 9.286, 22.506], [6.802, 2.891, 22.929], [1.557, 2.563, 21.116], [1.556, 4.036, 22.505], [9.88, 6.382, 15.633], [3.306, 2.89, 22.93], [8.516, 6.77, 17.242], [4.836, 5.658, 18.494], [6.803, 1.453, 21.405], [10.488, 6.348, 19.341], [8.099, 2.212, 16.257], [8.557, 4.036, 22.505], [4.816, 0.12, 18.793], [6.817, 1.094, 19.196], [6.801, 2.452, 17.696], [10.305, 1.45, 21.404], [5.055, 5.287, 20.919], [8.528, 3.501, 18.407], [6.747, 8.119, 13.303], [10.32, 4.881, 17.245], [2.384, 1.483, 12.873], [5.365, 6.679, 16.822], [7.771, 9.571, 17.38], [3.064, 6.282, 15.555], [1.355, 9.615, 15.299], [6.343, 5.797, 13.999], [8.152, 3.04, 14.118], [10.113, 8.183, 14.96], [0.512, 6.156, 12.16], [5.424, 9.653, 14.501], [4.183, 1.007, 14.258], [8.55, 9.366, 13.692]]}, "structure_after_r2SCAN": {"cell_angstrom": [10.5, 10.5, 28.0], "elements": "O O O O O Si Si O Si Si Si Si O O O O O O Si O O O Si O Si Si O Si Si O O O O O O Si O O O O Si O O O O Si Si Si O O O Si Si Si O O O O O O O Si O O O Si O O Si Si O O Hf O O O Hf Hf O O O O Hf O O Hf O O Hf O Hf O O O Hf O O O O O Hf Hf O O O O O O O Hf O O O O O O O Hf Hf Hf Hf O O O O O Hf O O Hf Hf O O Hf Hf O O Hf Hf O Hf Hf O O O O Na O O Ca Ca Ca Ca O Na Na O Na", "tags": "00011101110100101100001110110011101000110001010010101100001001111000111112211211212111211122221112222112222221121112112221112222221211211211122111111111111111", "positions_angstrom": [[0.65, 7.372, 8.52], [7.923, 1.244, 8.749], [8.606, 9.774, 5.736], [9.39, 3.833, 11.777], [1.968, 9.674, 13.032], [7.704, 7.123, 9.886], [7.054, 9.508, 6.178], [7.312, 3.398, 10.109], [8.35, 2.76, 9.041], [4.278, 1.635, 10.498], [3.577, 5.791, 7.111], [1.141, 3.662, 14.067], [9.646, 9.429, 8.044], [1.666, 3.479, 5.184], [9.132, 7.881, 10.058], [0.365, 2.667, 7.282], [6.942, 4.072, 12.597], [5.281, 6.508, 11.803], [6.63, 6.561, 6.914], [2.725, 1.775, 6.805], [2.504, 6.864, 6.512], [7.392, 6.573, 8.358], [3.145, 8.604, 13.068], [0.648, 1.422, 11.192], [5.473, 1.809, 13.435], [6.426, 0.661, 8.486], [5.467, 0.77, 9.792], [7.846, 4.302, 11.329], [10.016, 9.482, 6.476], [9.395, 3.806, 5.411], [9.796, 2.711, 9.65], [7.92, 5.847, 10.85], [6.656, 8.184, 10.576], [0.58, 0.2, 6.292], [6.856, 1.037, 13.332], [1.262, 1.297, 7.295], [8.175, 3.65, 7.724], [7.003, 2.709, 5.485], [3.036, 0.575, 10.745], [3.693, 2.916, 9.623], [0.353, 3.848, 6.135], [1.536, 0.612, 8.724], [5.041, 6.431, 7.203], [4.584, 8.993, 12.305], [3.737, 4.37, 6.365], [3.846, 5.928, 12.267], [5.783, 1.675, 5.794], [3.136, 2.977, 5.8], [5.596, 2.918, 14.72], [4.432, 2.27, 5.067], [3.417, 8.271, 14.65], [7.929, 3.869, 6.138], [2.817, 4.311, 9.759], [1.473, 0.352, 10.301], [6.676, 9.743, 7.751], [6.801, 7.912, 6.009], [5.627, 1.62, 7.429], [6.175, 0.134, 5.352], [4.106, 5.287, 13.687], [0.434, 5.36, 6.752], [0.163, 8.031, 6.059], [10.327, 8.569, 9.238], [0.749, 9.377, 10.315], [4.741, 2.155, 11.975], [2.728, 7.149, 12.352], [0.928, 6.899, 6.965], [2.892, 5.455, 8.542], [7.207, 5.324, 6.027], [5.878, 8.008, 12.018], [0.227, 3.058, 10.995], [1.262, 4.007, 10.07], [3.337, 4.981, 11.111], [10.015, 2.363, 16.729], [1.658, -0.487, 20.635], [10.403, 7.618, 22.645], [10.451, 2.78, 14.801], [6.886, 7.398, 17.321], [3.406, 0.93, 21.118], [1.015, 5.247, 14.407], [10.309, 0.933, 19.095], [6.907, -0.44, 22.59], [5.265, 0.752, 16.82], [10.404, 6.178, 21.121], [6.902, 5.95, 18.892], [3.345, 4.304, 17.136], [9.12, 9.954, 18.331], [5.154, 7.293, 20.831], [2.771, 9.198, 18.058], [1.699, 0.603, 18.187], [5.434, 8.271, 18.303], [5.155, 8.766, 22.22], [8.666, 4.764, 20.636], [3.405, -0.44, 22.591], [8.652, 7.29, 20.834], [3.869, 2.168, 15.756], [10.441, 0.268, 16.834], [5.708, 3.432, 17.755], [6.901, 7.619, 22.648], [5.155, 2.044, 20.828], [6.906, 4.809, 22.59], [5.155, 3.516, 22.218], [1.62, 4.61, 18.174], [10.449, 8.608, 18.653], [10.408, 4.809, 22.595], [3.405, 4.811, 22.593], [3.406, 7.62, 22.646], [8.666, -0.487, 20.636], [1.657, 4.763, 20.636], [10.407, -0.442, 22.593], [8.841, 5.008, 18.486], [1.301, 2.646, 17.967], [8.656, 2.042, 20.833], [3.184, 6.101, 19.002], [3.5, 0.981, 19.052], [2.514, 3.101, 14.685], [1.654, 7.291, 20.834], [1.484, 6.538, 16.992], [1.668, 7.67, 18.59], [3.404, 6.181, 21.12], [6.903, 6.18, 21.121], [1.656, 8.766, 22.22], [1.147, 3.421, 12.481], [2.487, 0.834, 16.373], [8.514, 5.209, 14.715], [5.16, -0.483, 20.635], [10.407, 2.369, 22.642], [8.656, 8.764, 22.22], [6.904, 2.37, 22.644], [1.658, 2.041, 20.831], [1.658, 3.515, 22.22], [9.992, 6.151, 15.506], [3.408, 2.369, 22.645], [8.691, 6.485, 17.158], [4.931, 5.135, 18.187], [6.904, 0.932, 21.12], [10.591, 5.882, 19.098], [8.256, 1.693, 15.976], [8.659, 3.515, 22.22], [4.928, -0.369, 18.477], [6.917, 0.617, 18.89], [6.862, 1.931, 17.334], [10.407, 0.928, 21.118], [5.156, 4.766, 20.634], [8.507, 3.086, 18.077], [6.769, 7.974, 13.353], [10.372, 4.457, 17.032], [2.447, 1.375, 12.863], [5.492, 6.157, 16.512], [7.787, 9.146, 17.079], [3.124, 6.134, 15.395], [1.4, 9.464, 15.206], [6.37, 5.61, 14.031], [8.24, 2.839, 13.924], [10.207, 7.951, 14.862], [0.718, 5.941, 11.963], [5.548, 9.647, 14.539], [4.246, 0.964, 14.192], [8.658, 9.11, 13.627]]}, "run_times": ["melt and quench of 2 cells with the learned potential PET-MAD, 64 runs (158 atoms): 2,185 to 5,118 s each on 4 vCPUs (AMD EPYC, Intel Xeon).", "r²SCAN relaxation, 128 runs (158 atoms): 114 to 1,376 s each on 16 vCPUs (AMD EPYC, Intel Xeon).", "HSE06 single point, 4 runs (158 atoms): 381 to 628 s each on 16 vCPUs (AMD EPYC)."]}